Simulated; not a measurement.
{"formula": "Ca8MgZn2", "space_group": "C2/m", "property": "barrier to an atom's migration", "of": {"atom": "Ca", "mechanism": "vacancy", "path": "the easiest"}, "method": {"name": "a search for hops in the learned potential PET-OMat, which gave no path to be calculated in r²SCAN", "program": "UPET 0.3.1 and ASE 3.30", "known_error": "For vacancies in eight pure metals in our tests, plain r²SCAN missed measured barriers by 0.12 eV on average."}, "notes": ["Within one search, any second potential only recalculates the energies, with no atom moved, and its figures aren't given here.", "The remaining notes are on the crystal's structure and ground state.", "r²SCAN can give a metal moments that are too large, or that the real one lacks, and can choose the wrong order."], "values": {"barrier_eV": null}, "structure": {"cell": {"a": 18.617, "b": 3.984, "c": 10.56, "beta": 102.7}, "sites": [["Ca", "4i", 0.1617, 0, 0.5127], ["Ca", "4i", 0.1718, 0, 0.9096], ["Ca", "4i", 0.3556, 0, 0.8029], ["Ca", "4i", 0.4717, 0, 0.3092], ["Mg", "2a", 0, 0, 0], ["Zn", "4i", 0.2745, 0, 0.2684]], "relaxed_in": "r²SCAN", "starting_structure": "a calculated one from the Alexandria database"}, "ground_state": {"method": "r²SCAN", "program": "dft", "energy_above_hull_meV_per_atom": 42, "magnetic_order": "ferromagnetic", "kind_of_order_is_decided_in_this_method": false}, "notes_on_the_results": {"notes": ["No barrier is given, since in the learned potential PET-OMat the atoms round the vacancy rearrange too far for it to be followed from site to site, which can be a sign that the crystal itself is unstable. That rests on structures that the potential relaxed and DFT didn't."]}, "run_times": {"this_property": ["The learned potential PET-OMat, relaxations and nudged elastic bands for a vacancy's hops, unfinished (54 atoms): 68 s on 16 vCPUs (AMD EPYC)."]}}